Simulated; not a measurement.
{"formula": "NaLiSnBr4", "space_group": "Imma", "property": "spin–orbit splittings at the band edges", "method": {"name": "r²SCAN with spin–orbit coupling", "program": "dft", "known_error": "In our tests on 11 semiconductors with no atom heavier than tellurium, r²SCAN's split-off energies were typically 5% under the measured ones (in Carrier and Wei, arXiv:cond-mat/0403409), while its gaps are usually too narrow, and its spin splittings have had only one test against measurement (Sakano et al., arXiv:1205.3005)."}, "notes": ["The bands, and so the gap, were made self-consistent with spin–orbit coupling, with no atom moved.", "The crystal has an inversion, which with time reversal keeps every level twofold, so no band's spins are split.", "Coordinates of k are in the reciprocal axes of the conventional cell.", "The remaining notes are on the crystal's structure and ground state.", "The gap of a halide in r²SCAN+rVV10 is typically 25 to 35% too narrow, by our tests."], "structure": {"cell": {"a": 8.241, "b": 8.453, "c": 11.825}, "sites": [["Na", "4c", 0.25, 0.25, 0.25], ["Li", "4e", 0, 0.25, 0.6406], ["Sn", "4a", 0, 0, 0], ["Br", "8h", 0, 0.0056, 0.2496], ["Br", "8i", 0.2428, 0.25, 0.4998]], "relaxed_in": "r²SCAN+rVV10", "starting_structure": "a calculated one from the Alexandria database"}, "values": {"r²SCAN_gap_without_the_coupling_eV": 2.91, "r²SCAN_gap_with_the_coupling_eV": 2.85, "valence_top_at": "zone-boundary point k = (0, 0, 1)", "conduction_bottom_at": "zone-boundary point k = (0.5, 0, 0.5)", "valence_spin_splitting_meV": 0, "valence_spin_splitting_coefficient_α_eV_Å": 0, "conduction_spin_splitting_meV": 0, "conduction_spin_splitting_coefficient_α_eV_Å": 0}, "ground_state": {"method": "r²SCAN+rVV10", "program": "dft", "energy_above_hull_meV_per_atom": 37, "magnetic_order": "none"}, "notes_on_the_results": {"notes": ["Without the coupling, neither edge is a threefold level that lies clear of the other bands, so no split-off energy is given."]}, "run_times": {"this_property": ["r²SCAN single point, 2 runs (14 atoms): 11 s (3×3×3 k-mesh) and 23 s (5×5×5 k-mesh) on 4 vCPUs (Intel Xeon).", "r²SCAN single point with band energies (14 atoms, 3×3×3 k-mesh, bands at 55 k-points): 16 s on 16 vCPUs (Intel Xeon).", "r²SCAN single point with band energies, 2 runs (14 atoms, 3×3×3 k-mesh): 11 s (bands at 33 k-points) and 20 s (bands at 15 k-points) on 4 vCPUs (Intel Xeon).", "r²SCAN+SOC single point with band energies (14 atoms, 3×3×3 k-mesh, with a search for the band edges over many further k-points): 12 s on 16 vCPUs (Intel Xeon).", "Together these used 12 vCPU-minutes."]}}